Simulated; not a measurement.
{"material": "amorphous SiO₂/largely crystalline HfO₂ with an oxide layer of Pm, at 3.6×10¹⁴ cations/cm²", "family": "thinner and thicker dipole layers between amorphous silica and largely crystalline hafnia", "design": {"dopant": "Pm", "codopant": null, "share": 50, "cations": 4}, "added_cations_1e14_per_cm2": {"Pm": 3.63}, "method": "Learned potentials made this structure. NEP89 quenched the two films, and PET-MAD relaxed them, and then, with every mass set to 25 u, melted the middle of the stack at 5000 K, held it at 3200 K for 4.5 ps, cooled it to 1400 K in 9 ps and then to 100 K, and relaxed it. r²SCAN in our DFT code at 500 eV (PAW, Γ point, dipole correction) then relaxed it for up to 12 steps, towards 0.12 eV/Å. Atoms tagged 0 stayed where the potentials put them, and those tagged 2 moved as one body. The undoped stacks' and crystalline oxides' values were calculated beforehand in our DFT code, with the same PAW files. A threshold shift is the vacuum step of a blank, which is the same stack with a layer of HfO₂, less this stack's. The learned potential is poor for open 4f shells, so it melted La in place of Pm, and only the DFT relaxation tells the two apart. There Pm is trivalent, with its 4f electrons held in the core, so their levels are left out of the gap. The blank's layer has as many cations as this one. What HSE06 adds to the blank is taken from a blank with eight. No cell was tested for whether bonds still join the silica to the hafnia.", "check_against_measurements": "At this dose the method failed its check. With La, Al and Y, mean shifts from the blank were 0.165 V off, where predicting no shift gives 0.166, though the three came out in the measured order. From the stack with no layer, which wasn't the check's zero, they were 0.05 V off. The measured values were interpolated or scaled from other doses, and the other elements and quantities are unchecked at this one. No measured shift was compared for Pm.", "limits": "There is no silicon channel, gate metal or fixed charge, and the layer was put at the interface by hand. The potentials have no explicit long-range electrostatics. PET-MAD's energies favour large dipoles more than r²SCAN's do, so it probably exaggerates differences between layers. The slab's free faces can set its gap. The melt's height is fixed by an assumed volume for each oxide, which the added thickness mostly repeats.", "note": "This is one small glass. Its step scatters from glass to glass by 0.6 to 1.2 V, depending on the layer, so only the mean of many is a prediction. A state's shares are as our DFT code divides it among the atoms, and another division would give other shares.", "caution": "Some of these results are doubtful; see the notes after them.", "zero_of_the_shifts": "The blank only adds HfO₂ to HfO₂, which should shift nothing, yet its vacuum step lies 0.21 ± 0.05 V from that of the stack with no layer, for an unknown cause. So the zero of these shifts is unsure by about that much, and those from the blank were mostly more negative than the measured ones.", "threshold_shift_of_all_cells_V": {"mean": -0.421, "standard_error": 0.082, "cells": 128, "mean_from_the_stack_with_no_layer": -0.207}, "r2SCAN": {"vacuum_step_hafnia_less_silica_eV": -1.389, "slab_gap_eV": 4.074, "highest_filled_state_shares": {"O": 0.94, "Si": 0.0, "Hf": 0.03, "Pm": 0.02}, "lowest_empty_state_shares": {"O": 0.39, "Si": 0.0, "Hf": 0.6, "Pm": 0.01}, "threshold_shift_V": 0.401, "largest_force_left_eV_per_angstrom": 0.113, "dopants": {"Pm": {"effective_coordination_number": 5.37, "oxygen_bond_angstrom": 2.354, "share_of_its_oxygens_on_Si": 0.53, "share_of_its_oxygens_on_Hf": 0.79}}, "Si_O_Si_bridges": 42, "oxygens_on_one_Si": 12, "O_O_bonds": 0}, "structure_from_the_learned_potentials": {"cell_angstrom": [10.5, 10.5, 28.0], "elements": "O O O O O O Si O O O O Si O Si O O O O O O Si Si O O O Si O O Si Si O O Si O O O Si Si O O O Si O Si O Si O O O O O Si Si Si O O Si Si O Si O Si O Si O O O Si O O O Si O O O Hf O O O Hf Hf Hf O O O Hf Hf O O O O O O O O O O O Hf O O Hf O Hf O Hf O O Hf Hf O O Hf O O Hf Hf Hf O O O O O Hf Hf Hf O O O O O O Hf O O O Hf Hf O O Hf Hf O O Pm O Pm O O Pm O O O Pm", "tags": "1000110101101101010001000110101111010011010010111001100011011011001000101211222212112122121222211111122121122121211221122221211112122112111222121111111111", "positions_angstrom": [[0.133, 4.223, 12.894], [0.661, 9.747, 8.198], [6.392, 0.08, 5.933], [7.056, 6.276, 7.823], [9.152, 1.536, 11.829], [6.669, 4.504, 9.832], [3.548, 4.322, 8.445], [7.645, 1.448, 15.104], [1.014, 5.761, 5.575], [2.296, 8.631, 10.177], [3.218, 6.536, 15.498], [2.032, 4.522, 5.874], [1.812, 8.65, 14.596], [6.474, 9.315, 9.941], [0.21, 8.219, 6.08], [8.543, 2.073, 9.463], [8.786, 9.761, 6.923], [3.729, 5.36, 9.652], [6.623, 9.384, 8.348], [3.448, 2.837, 9.092], [7.683, 5.137, 8.754], [3.632, 8.57, 11.144], [4.848, 4.446, 7.476], [6.923, 8.059, 5.998], [3.56, 4.6, 5.222], [10.261, 6.384, 9.581], [5.186, 4.709, 11.894], [0.083, 6.417, 7.987], [1.672, 9.949, 9.454], [8.781, 2.547, 7.948], [7.387, 8.134, 10.541], [1.432, 6.468, 13.226], [10.28, 0.295, 11.766], [3.422, 9.611, 12.362], [0.452, 0.403, 5.82], [2.671, 4.605, 11.956], [10.4, 6.648, 6.377], [6.131, 1.59, 6.501], [0.764, 5.688, 10.655], [3.84, 7.025, 11.625], [1.228, 3.154, 5.425], [1.19, 5.218, 12.184], [7.602, 1.926, 7.06], [0.953, 1.858, 6.386], [10.007, 7.902, 10.072], [5.069, 4.354, 5.869], [8.826, 5.686, 9.765], [4.95, 9.023, 10.325], [6.686, 2.519, 11.447], [2.431, 1.623, 6.996], [10.278, 2.245, 7.44], [2.255, 2.917, 15.689], [7.824, 1.564, 10.82], [3.51, 1.493, 8.188], [5.62, 2.829, 5.549], [5.017, 1.381, 7.654], [1.871, 7.029, 14.733], [6.662, 4.171, 11.444], [8.871, 6.285, 5.89], [3.878, 5.44, 11.269], [0.816, 0.342, 10.523], [7.275, 6.494, 6.232], [7.703, 4.527, 12.585], [8.863, 8.142, 11.211], [2.263, 4.556, 7.486], [8.531, 4.134, 7.816], [7.033, 0.199, 10.562], [10.399, 9.663, 6.753], [6.222, 5.468, 5.477], [3.064, 0.186, 8.997], [9.242, 9.601, 11.733], [7.186, 9.444, 6.812], [3.627, 3.75, 15.502], [3.994, 10.271, 22.765], [4.068, 4.055, 18.859], [9.332, 7.997, 18.619], [9.23, 2.625, 20.764], [7.49, 7.831, 22.72], [7.496, 10.274, 22.768], [5.742, 3.872, 22.348], [5.69, 2.884, 18.654], [7.493, 1.214, 21.243], [7.484, 1.437, 18.971], [4.032, 1.469, 19.076], [3.992, 2.578, 22.715], [2.3, 8.22, 18.713], [3.996, 6.458, 21.242], [9.243, 0.094, 20.954], [2.207, 4.896, 17.562], [3.991, 5.022, 22.773], [0.511, 9.185, 18.935], [2.236, 2.618, 20.763], [0.497, 5.018, 22.778], [9.238, 7.872, 20.762], [5.745, 0.095, 20.951], [0.357, 4.035, 18.924], [8.893, 7.2, 12.47], [0.552, 0.409, 13.163], [2.222, 3.168, 18.788], [8.788, 9.537, 17.448], [1.877, 1.762, 14.606], [5.746, 9.124, 22.34], [5.739, 2.622, 20.76], [4.053, 5.397, 16.998], [7.492, 5.023, 22.777], [9.192, 2.886, 18.652], [5.686, 1.656, 16.99], [0.487, 2.576, 22.718], [9.24, 3.873, 22.352], [5.601, 7.996, 18.611], [5.745, 5.343, 20.958], [4.037, 9.276, 19.026], [7.493, 6.462, 21.248], [5.982, 9.617, 17.42], [0.605, 6.541, 15.624], [2.247, 9.12, 22.34], [0.497, 6.456, 21.245], [7.51, 0.585, 16.984], [7.419, 4.074, 18.89], [2.252, 7.867, 20.756], [7.486, 2.58, 22.72], [4.0, 7.829, 22.713], [9.245, 5.346, 20.965], [4.168, 0.178, 17.38], [3.993, 1.209, 21.24], [0.26, 5.342, 17.244], [7.453, 7.04, 19.091], [9.274, 1.675, 17.026], [0.512, 1.555, 19.141], [0.502, 7.826, 22.712], [5.721, 4.167, 16.983], [2.245, 5.34, 20.955], [9.244, 9.125, 22.345], [0.817, 3.703, 15.745], [2.402, 2.016, 17.098], [0.495, 10.267, 22.771], [7.412, 5.428, 17.285], [2.581, 10.328, 13.998], [3.863, 6.755, 18.846], [2.241, 0.092, 20.952], [0.492, 1.208, 21.245], [2.243, 3.872, 22.348], [3.984, 0.204, 15.317], [5.746, 7.871, 20.756], [0.514, 0.214, 17.279], [0.555, 6.722, 18.897], [6.003, 3.092, 14.876], [9.061, 6.712, 17.107], [9.112, 4.212, 17.047], [9.068, 5.821, 14.064], [2.468, 9.477, 17.159], [5.734, 6.711, 17.084], [7.33, 4.986, 15.284], [9.943, 2.345, 14.225]]}, "structure_after_r2SCAN": {"cell_angstrom": [10.5, 10.5, 28.0], "elements": "O O O O O O Si O O O O Si O Si O O O O O O Si Si O O O Si O O Si Si O O Si O O O Si Si O O O Si O Si O Si O O O O O Si Si Si O O Si Si O Si O Si O Si O O O Si O O O Si O O O Hf O O O Hf Hf Hf O O O Hf Hf O O O O O O O O O O O Hf O O Hf O Hf O Hf O O Hf Hf O O Hf O O Hf Hf Hf O O O O O Hf Hf Hf O O O O O O Hf O O O Hf Hf O O Hf Hf O O Pm O Pm O O Pm O O O Pm", "tags": "1000110101101101010001000110101111010011010010111001100011011011001000101211222212112122121222211111122121122121211221122221211112122112111222121111111111", "positions_angstrom": [[0.025, 4.362, 12.774], [0.661, 9.747, 8.198], [6.392, 0.08, 5.933], [7.056, 6.276, 7.823], [9.069, 1.563, 11.776], [6.655, 4.541, 9.84], [3.548, 4.322, 8.445], [7.507, 1.802, 14.728], [1.014, 5.761, 5.575], [2.275, 8.576, 10.099], [3.098, 6.801, 15.251], [2.032, 4.522, 5.874], [1.676, 8.85, 14.316], [6.439, 9.278, 9.924], [0.21, 8.219, 6.08], [8.5, 2.033, 9.437], [8.786, 9.761, 6.923], [3.749, 5.349, 9.662], [6.623, 9.384, 8.348], [3.448, 2.837, 9.092], [7.683, 5.137, 8.754], [3.602, 8.547, 11.073], [4.848, 4.446, 7.476], [6.923, 8.059, 5.998], [3.56, 4.6, 5.222], [10.252, 6.388, 9.558], [5.173, 4.7, 11.93], [0.083, 6.417, 7.987], [1.667, 9.94, 9.456], [8.781, 2.547, 7.948], [7.359, 8.094, 10.496], [1.398, 6.62, 12.971], [10.184, 0.312, 11.751], [3.38, 9.683, 12.195], [0.452, 0.403, 5.82], [2.64, 4.618, 11.96], [10.4, 6.648, 6.377], [6.131, 1.59, 6.501], [0.815, 5.661, 10.523], [3.841, 7.028, 11.628], [1.228, 3.154, 5.425], [1.157, 5.276, 12.08], [7.602, 1.926, 7.06], [0.953, 1.858, 6.386], [9.994, 7.901, 10.051], [5.069, 4.354, 5.869], [8.825, 5.677, 9.769], [4.916, 8.947, 10.236], [6.572, 2.494, 11.335], [2.431, 1.623, 6.996], [10.278, 2.245, 7.44], [2.187, 3.136, 15.289], [7.739, 1.538, 10.773], [3.51, 1.493, 8.188], [5.62, 2.829, 5.549], [5.017, 1.381, 7.654], [1.761, 7.246, 14.451], [6.629, 4.129, 11.422], [8.871, 6.285, 5.89], [3.86, 5.443, 11.282], [0.821, 0.301, 10.582], [7.275, 6.494, 6.232], [7.643, 4.354, 12.637], [8.83, 8.145, 11.159], [2.263, 4.556, 7.486], [8.531, 4.134, 7.816], [6.95, 0.167, 10.572], [10.399, 9.663, 6.753], [6.222, 5.468, 5.477], [3.064, 0.186, 8.997], [9.153, 9.627, 11.653], [7.186, 9.444, 6.812], [3.561, 3.994, 15.174], [3.864, 10.522, 22.378], [3.964, 4.283, 18.486], [9.212, 8.252, 18.237], [9.1, 2.876, 20.376], [7.36, 8.082, 22.332], [7.366, 10.525, 22.38], [5.611, 4.123, 21.96], [5.59, 3.118, 18.273], [7.363, 1.465, 20.855], [7.395, 1.677, 18.54], [3.895, 1.728, 18.704], [3.862, 2.83, 22.327], [2.17, 8.457, 18.326], [3.866, 6.71, 20.854], [9.113, 0.346, 20.566], [2.095, 5.122, 17.245], [3.861, 5.273, 22.386], [0.385, 9.415, 18.598], [2.106, 2.869, 20.375], [0.366, 5.269, 22.39], [9.108, 8.123, 20.375], [5.615, 0.347, 20.563], [0.224, 4.24, 18.557], [8.87, 7.222, 12.419], [0.327, 0.474, 13.207], [2.121, 3.373, 18.393], [8.708, 9.801, 17.052], [1.881, 2.048, 14.134], [5.616, 9.375, 21.952], [5.609, 2.873, 20.372], [3.946, 5.622, 16.681], [7.361, 5.274, 22.39], [9.076, 3.107, 18.232], [5.564, 1.905, 16.603], [0.356, 2.827, 22.331], [9.11, 4.124, 21.965], [5.471, 8.268, 18.246], [5.615, 5.594, 20.57], [3.895, 9.526, 18.638], [7.363, 6.713, 20.86], [5.889, 9.884, 17.076], [0.481, 6.73, 15.305], [2.117, 9.372, 21.953], [0.367, 6.707, 20.858], [7.389, 0.84, 16.557], [7.333, 4.307, 18.545], [2.122, 8.119, 20.368], [7.356, 2.831, 22.333], [3.87, 8.08, 22.326], [9.115, 5.597, 20.578], [4.041, 0.426, 17.015], [3.863, 1.461, 20.853], [0.154, 5.547, 16.927], [7.332, 7.297, 18.705], [9.217, 1.904, 16.555], [0.386, 1.779, 18.752], [0.372, 8.078, 22.325], [5.65, 4.418, 16.655], [2.115, 5.591, 20.568], [9.114, 9.376, 21.958], [0.732, 3.886, 15.443], [2.301, 2.199, 16.693], [0.364, 10.518, 22.384], [7.286, 5.725, 16.99], [2.487, 10.518, 13.731], [3.737, 7.004, 18.518], [2.111, 0.343, 20.564], [0.362, 1.459, 20.857], [2.112, 4.123, 21.96], [3.908, 0.363, 14.989], [5.616, 8.122, 20.368], [0.37, 0.427, 17.0], [0.426, 6.959, 18.536], [5.957, 3.51, 14.544], [8.964, 6.942, 16.752], [8.967, 4.452, 16.622], [9.048, 5.864, 13.972], [2.303, 9.755, 16.801], [5.584, 6.962, 16.767], [7.135, 5.427, 14.989], [9.819, 2.483, 14.029]]}, "notes_on_the_results": {"known_limit": "Where our DFT code holds a lanthanide's 4f shell in the core, it uses pslibrary's PAW files with an added f projector. That projector was set by agreement with VASP, so a repeat in VASP isn't wholly independent. "}, "run_times": ["melt and quench of 2 cells with the learned potential PET-MAD, 64 runs (154 atoms): 2,827 to 5,290 s each on 4 vCPUs (AMD EPYC).", "r²SCAN relaxation in our DFT code, 128 runs (154 atoms): 116 to 854 s each on 16 vCPUs (AMD EPYC, Intel Xeon).", "HSE06 single point in our DFT code, 4 runs (154 atoms): 492 to 603 s each on 16 vCPUs (AMD EPYC)."]}